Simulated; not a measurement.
{"material": "amorphous In₆Se₉₄", "nominal_atomic_percent": {"In": 6.0, "Se": 94.0}, "how_its_cells_were_made": "A learned potential (a NEP) cooled 6 melts of about 100 atoms (starting temperature 1200 K) at 0.7 K/ps, under 0.3 GPa, and another, PET-MAD, annealed them. VASP, in r²SCAN+rVV10 without spin, then relaxed each glass's atoms and volume at 0 K. The melts were cooled under a load, which was chosen to bring six trial glasses near their measured densities. So fast a quench leaves more disorder than a real glass has, and the composition may really crystallise or unmix.", "cell": "Number 3 of 6. One cell's values scatter about the glass's.", "atoms_in_the_cell": {"In": 6, "Se": 94}, "structure": {"method": "A learned potential's quench, last relaxed in r²SCAN+rVV10 by our DFT code.", "cubic_cell_side_angstrom": 14.6, "positions_angstrom": {"In": [[10.99, 13.66, 7.76], [12.45, 11.39, 5.1], [14.23, 0.44, 8.97], [1.72, 13.0, 6.73], [13.33, 0.7, 5.26], [13.7, 11.05, 9.44]], "Se": [[4.96, 11.43, 2.27], [11.8, 11.12, 7.69], [12.8, 8.67, 11.74], [4.39, 5.64, 6.7], [7.07, 12.44, 2.23], [13.89, 5.9, 5.67], [12.41, 3.16, 0.73], [12.46, 12.05, 11.51], [0.12, 5.52, 1.43], [0.05, 4.55, 7.42], [1.78, 4.41, 0.31], [8.22, 12.88, 10.02], [6.13, 4.92, 0.54], [14.17, 5.26, 10.93], [8.66, 1.74, 14.31], [6.28, 7.98, 10.65], [11.94, 14.03, 10.34], [0.56, 11.16, 5.16], [9.27, 10.3, 3.51], [0.3, 13.7, 3.52], [3.92, 10.3, 10.34], [11.29, 7.41, 0.24], [8.38, 13.61, 7.78], [11.52, 3.45, 13.11], [13.72, 8.31, 2.97], [5.28, 9.13, 2.68], [3.02, 8.92, 12.01], [9.42, 11.49, 14.09], [9.11, 5.94, 2.64], [1.05, 0.89, 6.68], [4.2, 1.2, 2.42], [2.76, 4.05, 10.1], [7.88, 6.55, 11.42], [6.93, 7.11, 7.81], [4.18, 12.81, 5.99], [10.02, 6.11, 6.33], [4.07, 1.68, 0.11], [12.72, 14.31, 14.13], [4.13, 7.97, 0.98], [14.02, 1.55, 0.21], [12.15, 1.45, 7.57], [2.47, 1.92, 11.1], [12.32, 4.51, 4.58], [13.45, 12.2, 2.4], [2.57, 4.24, 3.9], [7.39, 4.62, 10.2], [6.59, 1.21, 11.62], [9.54, 2.7, 4.74], [3.14, 7.08, 8.16], [10.64, 9.15, 10.71], [10.72, 8.17, 7.17], [8.72, 1.99, 8.41], [6.65, 10.33, 6.14], [12.5, 6.15, 12.21], [7.44, 1.82, 1.69], [14.23, 8.54, 9.9], [5.75, 7.06, 14.16], [12.73, 9.12, 0.97], [4.01, 14.2, 9.46], [8.07, 9.97, 12.68], [11.75, 13.56, 1.52], [1.08, 12.69, 9.24], [10.37, 7.24, 9.45], [1.93, 6.08, 13.14], [9.54, 3.87, 9.63], [7.85, 6.75, 5.67], [11.16, 9.19, 4.41], [5.04, 12.52, 8.16], [8.74, 0.21, 11.21], [3.71, 5.3, 11.86], [7.38, 9.42, 8.16], [2.85, 9.14, 7.16], [3.99, 14.22, 13.59], [3.13, 3.77, 6.19], [0.17, 1.59, 11.22], [2.13, 2.1, 3.14], [1.65, 11.45, 14.56], [7.88, 13.07, 0.06], [11.2, 13.64, 4.98], [5.57, 1.36, 9.53], [8.87, 0.93, 3.35], [1.1, 10.08, 12.74], [13.46, 2.72, 3.6], [6.8, 5.57, 2.68], [1.21, 7.48, 2.39], [1.7, 13.57, 13.55], [7.86, 2.89, 6.4], [8.52, 11.55, 5.35], [0.5, 9.2, 6.64], [9.34, 3.97, 13.75], [12.99, 4.34, 9.06], [5.93, 10.46, 13.43], [9.16, 7.79, 1.1], [5.05, 11.86, 11.8]]}}, "density": {"method": "The volume that VASP's r²SCAN+rVV10 gave after the learned potential's quench.", "known_error": "It was about 4% under the measured density in 32 chalcogenide glasses and films.", "g_per_cm3": 4.33}, "thermal_conductivity": {"method": "Calculated by the harmonic theory of Allen and Feldman, in r²SCAN+rVV10 without spin, by our plane-wave PAW DFT code. That relaxed the cell's atoms again at its volume, to 0.003 eV/Å, and found its force constants by perturbation theory, at 300 eV and Γ. They were interpolated to 4×4×4 wavevectors. The long-ranged forces of the Born charges are left out in this cell, where the filled and empty levels at that k-point, which may be a defect's, lie within 0.5 eV, and the levels there are smeared by 0.05 eV. A mode's diffusivity sums its couplings to the others by the heat flux, and we gave that sum's delta function a Gaussian's standard deviation of 0.34 meV, which is four spacings of the lower half of the modes. The modes have Bose–Einstein statistics, and the structure is frozen at every temperature. Anharmonicity, the long free paths of sound waves, any electrons' heat and a film's interfaces are left out.", "known_error": "It usually reads low, and it failed its check on changes. For about 35 chalcogenide glasses and films at room temperature, it gave a median of about 0.75 of the measured value, and 0.6 to 1.15 for eight in ten. Most bulk selenides read about 0.7, as did Ge₂Sb₂Te₅, the best-measured film, while one laboratory's films and two Te-rich glasses mostly read high. It followed the changes among bulk Ge–Ga–Se glasses, but among like tellurides it did worse than assuming none. Other temperatures are unchecked, and many such glasses soften or crystallise below 600 K.", "at_300_k_w_per_m_k": 0.127, "along_x_y_and_z_at_300_k_w_per_m_k": [0.121, 0.135, 0.126], "by_temperature_w_per_m_k": {"100 K": 0.119, "150 K": 0.124, "200 K": 0.126, "250 K": 0.127, "300 K": 0.127, "400 K": 0.128, "500 K": 0.128, "600 K": 0.128}}, "run_times": ["r²SCAN+rVV10 relaxation, perturbation theory and Allen–Feldman sums in our DFT code (100 atoms): 1,154 s on 16 vCPUs (AMD EPYC)."]}